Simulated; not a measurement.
{"formula": "LiO3", "space_group": "Imm2", "property": "infrared spectrum", "method": {"name": "r²SCAN, from the harmonic vibrations at Γ and the Born charges, with those charges from Berry phases, and with the electronic permittivity in HSE06", "program": "dft", "known_error": "In our tests of r²SCAN on 200 measured infrared and Raman lines of 41 crystals, half of the frequencies were within 1.6% and nine in ten within 7%, soft ones worst, but no intensity was compared with a measurement; none of those tests was on a magnet."}, "notes": ["In our tests HSE06's electronic permittivity was 5% below the measured one in MnO, and 7 to 25% below PBEsol+U's in four oxides.", "Only a few kinds of bond are examined in naming a mode's motion, so it may also stretch others.", "The magnetic order has less symmetry than the atoms, and the modes are averaged over its domains, so any splitting that it causes is left out.", "The lines are at their harmonic, transverse frequencies. Stability away from Γ wasn't calculated. Intensities are areas, averaged over directions and for a mole of the formula as it's written. A relative one has the largest as 100, and is null where symmetry forbids the line. Brackets give the direction of the field that is absorbed. Only the main shares of the kinetic energy are given.", "The remaining notes are on the crystal's structure and ground state.", "r²SCAN can choose the wrong magnetic order, or give one to a crystal that really has none."], "caution": "The crystal's structure or ground state is in some doubt; see the notes after the results.", "values": {"infrared_active_lines": 8, "strongest_line_cm-1": 933, "its_intensity_km_per_mol": 429, "total_intensity_km_per_mol": 1218, "highest_polar_longitudinal_frequency_cm-1": 1116, "lines": [{"frequency_cm-1": 166, "symmetry": "A2", "relative_intensity": null, "raman_active": true, "kinetic_energy": "O 100%", "motion": "turns O₃ groups"}, {"frequency_cm-1": 212, "symmetry": "B1 (∥ a)", "relative_intensity": 20, "raman_active": true, "kinetic_energy": "Li 62%, O 38%"}, {"frequency_cm-1": 238, "symmetry": "B2 (∥ b)", "relative_intensity": 17, "raman_active": true, "kinetic_energy": "O 91%", "motion": "turns O₃ groups"}, {"frequency_cm-1": 283, "symmetry": "B2 (∥ b)", "relative_intensity": 77, "raman_active": true, "kinetic_energy": "Li 77%, O 23%"}, {"frequency_cm-1": 289, "symmetry": "A1 (∥ c)", "relative_intensity": 44, "raman_active": true, "kinetic_energy": "Li 87%"}, {"frequency_cm-1": 322, "symmetry": "B1 (∥ a)", "relative_intensity": 23, "raman_active": true, "kinetic_energy": "O 74%, Li 26%", "motion": "turns O₃ groups"}, {"frequency_cm-1": 682, "symmetry": "A1 (∥ c)", "relative_intensity": 3, "raman_active": true, "kinetic_energy": "O 100%", "motion": "bends O₃ groups"}, {"frequency_cm-1": 933, "symmetry": "B2 (∥ b)", "relative_intensity": 100, "raman_active": true, "kinetic_energy": "O 99%", "motion": "stretches O–O antisymmetrically"}, {"frequency_cm-1": 1115, "symmetry": "A1 (∥ c)", "relative_intensity": 0, "raman_active": true, "kinetic_energy": "O 100%", "motion": "stretches O–O symmetrically"}]}, "structure": {"cell": {"a": 2.898, "b": 4.953, "c": 5.413}, "sites": [["Li", "2a", 0, 0, 0], ["O", "2a", 0, 0, 0.5024], ["O", "4d", 0, 0.2231, 0.6422]], "relaxed_in": "r²SCAN", "starting_structure": "a calculated one from the Open Quantum Materials Database"}, "ground_state": {"method": "r²SCAN", "program": "dft", "energy_above_hull_meV_per_atom": 118, "magnetic_order": "antiferromagnetic"}, "notes_on_the_results": {"notes": ["By symmetry, the optical modes are A2, seen in Raman spectra alone; and 3A1 + 2B1 + 3B2, seen in both Raman and infrared spectra.", "The Born charges, as means over directions and each element's atoms, are 1.18 for Li and −0.39 for O. A line's dipole needn't follow from the mean Born charges, since their principal values run from −1.64 to 1.81 for O.", "The remaining notes are on the crystal's structure and ground state.", "Where a spin is spread over several atoms, as here, the gap in r²SCAN was typically about half of HSE06's in our tests."]}, "run_times": {"this_property": ["r²SCAN finite-difference Γ-point phonons with their ground state (8 atoms, 180 k-points, spin-polarised): 38 s on 16 vCPUs (AMD EPYC).", "r²SCAN single point with Berry-phase polarisation, 13 runs (8 atoms, 8×8×8 k-mesh, spin-polarised): 6 to 15 s each on 16 vCPUs (AMD EPYC), summing to 2.2 min.", "HSE06 single point (8 atoms, 63 k-points, spin-polarised): 12 s on 16 vCPUs (AMD EPYC).", "HSE06 DFPT permittivity and Born charges with their ground state (8 atoms, 63 k-points, further k-points of its own for the field's response, spin-polarised): 63 s on 16 vCPUs (AMD EPYC).", "Together these used 65 vCPU-minutes."]}}